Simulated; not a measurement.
{"formula": "K2CdZr3S8", "space_group": "R3m", "property": "effective masses", "method": {"name": "r²SCAN+rVV10 without spin–orbit coupling or phonons, as the bare bands' conductivity masses, averaged over each edge's carriers at 300 K", "program": "The DFT code and BoltzTraP2 26.3.1", "known_error": "In our tests against HSE06 with spin–orbit coupling, r²SCAN's mean masses were 8% off for the electrons of 12 semiconductors and 13% off for the holes of nine, which were mostly too light."}, "notes": ["A carrier's mass is the harmonic mean over directions.", "The distance to the next band is the least at one k-point, among the states within 0.1 eV of the edge.", "Coordinates of k are in the reciprocal axes of the conventional cell.", "The remaining notes are on the crystal's structure and ground state.", "The gap in r²SCAN+rVV10 is typically 20 to 30% too narrow, by our tests."], "structure": {"cell": {"a": 7.51, "c": 23.481}, "sites": [["K", "3a", 0, 0, 0], ["K", "3a", 0, 0, 0.3489], ["Cd", "3a", 0, 0, 0.5067], ["Zr", "9b", 0.1644, 0.8356, 0.831], ["S", "3a", 0, 0, 0.2231], ["S", "3a", 0, 0, 0.7688], ["S", "9b", 0.161, 0.839, 0.1041], ["S", "9b", 0.1764, 0.8236, 0.5611]], "relaxed_in": "r²SCAN+rVV10", "starting_structure": "a calculated one from the Alexandria database"}, "values": {"electron_mass_mₑ": 0.95, "electron_masses_by_direction_mₑ": {"in the ab plane": 0.65, "along c": 12}, "electron_density_of_states_mass_mₑ": 2.2, "effective_density_of_conduction_states_at_300_K_per_cm3": 8.1e+19, "conduction_bottom_at": "Γ", "distance_to_the_next_conduction_band_eV": 0.0, "hole_mass_mₑ": 0.95, "hole_masses_by_direction_mₑ": {"in the ab plane": 0.66, "along c": 8.3}, "hole_density_of_states_mass_mₑ": 3.1, "effective_density_of_valence_states_at_300_K_per_cm3": 1.3e+20, "valence_top_at": "zone-boundary point k = (0.5, 0, 0.5)", "distance_to_the_next_valence_band_eV": 0.48}, "ground_state": {"method": "r²SCAN+rVV10", "program": "dft", "energy_above_hull_meV_per_atom": 18, "magnetic_order": "none"}, "notes_on_the_results": {"notes": ["Two bands meet at the conduction bottom, to within 5 meV."]}, "run_times": {"this_property": ["r²SCAN+rVV10 single point with band energies, 5 runs (14 atoms, 25 k-points): from 9 s (bands at 28 k-points) to 77 s (bands at 320 k-points) on 16 vCPUs, summing to 3.2 min.", "BoltzTraP2, band interpolation and Boltzmann transport (14 atoms, 5 bands, 424 irreducible k-points): 5 s on 4 vCPUs (AMD EPYC).", "Together these used 51 vCPU-minutes."]}}